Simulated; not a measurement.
{"formula": "CsRbGeSe3", "space_group": "C2/m", "property": "orbital make-up of the electronic states", "method": {"name": "r²SCAN+rVV10, with Löwdin's projections of the states", "program": "our DFT code", "known_error": "In our tests on 61 crystals, our DFT code and VASP agreed within 0.05 eV on a centre and 1 point on a share nine times in ten, but another choice of orbitals often changes a share by 10 to 60% of itself, and typically moves a centre by 0.1 eV, or by 0.3 for an early metal's d and 0.7 for a metal's p."}, "notes": ["Our DFT code projects the states on free atoms' orbitals, made orthogonal by Löwdin's method, and our own script averages over energy, so counts and shares are approximate.", "A shell's centre is the mean energy of the middle 80% of its filled states, over all its element's atoms, and its marks are the means around their 10% and 90% points. Its count includes its share of the bonds, so a formally empty shell has one too.", "Energies are from the valence-band top, and states are counted down to −17 eV. A shell may have gaps between its marks, so its centre is a mean and needn't be a level. Weight in a distant band can pull a mark far out, and the centre too.", "The shares of the highest filled and the lowest empty state are means over any states that are degenerate with them. Those within 0.3 eV can differ, since a flatter band nearby can outweigh that state.", "The rest of the states lies in shells that aren't named, such as most elements' outer s, or in no orbital, as between the atoms. Most metals' empty p shells aren't projected on, so their neighbours' counts and shares take in part of that weight.", "The empty d shell of Cs isn't projected on, so the other atoms' shares take in part of that weight.", "These states are calculated without spin–orbit coupling, which would split Cs 5p, Rb 4p and Se 4p.", "The remaining notes are on the crystal's structure and ground state.", "The gap in r²SCAN+rVV10 is typically 20 to 30% too narrow, by our tests."], "structure": {"cell": {"a": 14.046, "b": 7.239, "c": 10.212, "beta": 125.55}, "sites": [["Cs", "4i", 0.1992, 0, 0.8226], ["Rb", "4i", 0.4156, 0, 0.6376], ["Ge", "4i", 0.1212, 0, 0.1883], ["Se", "4g", 0, 0.2467, 0], ["Se", "4i", 0.1143, 0, 0.4073], ["Se", "4i", 0.3037, 0, 0.2397]], "relaxed_in": "r²SCAN+rVV10", "starting_structure": "a calculated one, made by putting other elements into a structure from the Materials Project or the Crystallography Open Database and relaxing it with the learned potential PET-OMat"}, "values": {"filled_shells": {"Cs 5p": {"electrons_per_atom": 6.0, "centre_eV": -7.69, "lower_mark_eV": -7.8, "upper_mark_eV": -7.5}, "Rb 4p": {"electrons_per_atom": 6.0, "centre_eV": -10.25, "lower_mark_eV": -10.3, "upper_mark_eV": -10.2}, "Ge 4s": {"electrons_per_atom": 1.3, "centre_eV": -9.11, "lower_mark_eV": -13.8, "upper_mark_eV": -6.5}, "Ge 4p": {"electrons_per_atom": 2.3, "centre_eV": null, "lower_mark_eV": null, "upper_mark_eV": -2.2}, "Se 4p": {"electrons_per_atom": 4.8, "centre_eV": -1.35, "lower_mark_eV": -4.5, "upper_mark_eV": -0.2}}, "shares_within_0.3_eV_of_the_valence_band_top_percent": {"Se 4p": 97, "the rest": 3}, "shares_within_0.3_eV_of_the_conduction_band_bottom_percent": {"Se 4p": 49, "Ge 4s": 28, "Ge 4p": 9, "the rest": 14}, "shares_of_the_highest_filled_state_percent": {"Se 4p": 98, "the rest": 2}, "shares_of_the_lowest_empty_state_percent": {"Se 4p": 43, "Ge 4s": 27, "Ge 4p": 10, "the rest": 19}}, "ground_state": {"method": "r²SCAN+rVV10", "program": "our DFT code", "energy_above_hull_meV_per_atom": 0, "magnetic_order": "none"}, "notes_on_the_results": {"notes": ["Part of Ge 4p lies far down, among the s bands, which pull its lower mark down to −12.1 eV, and can pull its centre too, which comes out at −5.07 eV, so neither is given as a value.", "The highest energy at which Cs 5p holds most of the states is −7.53 eV, and the next band begins 0.15 eV above that. The highest energy at which Rb 4p holds most of the states is −10.13 eV, and the next band begins 2.20 eV above that."]}, "run_times": {"this_property": ["Our DFT code, r²SCAN+rVV10 single point with density of states (12 atoms, 4×4×4 k-mesh, 9×9×9 k-mesh for the density of states): 75 s on 16 vCPUs (Intel Xeon)."]}}